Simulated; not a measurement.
{"formula": "Ca4MgN", "space_group": "Cmcm", "property": "electric field gradients and quadrupole couplings", "method": {"name": "r²SCAN+rVV10", "program": "dft", "known_error": "These runs use the DFT code's usual PAW data, as the ground state did."}, "notes": ["The gradients are for atoms at rest. Vzz is the tensor's principal value of largest size. A coupling is the size of eQVzz/h, for the isotope's tabulated quadrupole moment Q (Stone, IAEA, INDC(NDS)-0833, 2021). A site's number counts its element's sites in the structure's order.", "The gradients are those of the magnetic state, whose order, uneven filling of the orbitals or slight distortion can give a site a gradient or an asymmetry that the structure's symmetry forbids. Where it makes a site's atoms differ, the largest is given. An NQR line leaves out the hyperfine field of that order, which would split it.", "The remaining notes are on the crystal's structure and ground state.", "r²SCAN+rVV10 can give a metal moments that are too large, or that the real one lacks, and can choose the wrong order."], "caution": "Some of these results are doubtful; see the notes after them.", "structure": {"cell": {"a": 5.062, "b": 18.574, "c": 7.185}, "sites": [["Ca", "4a", 0, 0, 0], ["Ca", "4c", 0, 0.4142, 0.25], ["Ca", "8f", 0, 0.1808, 0.5188], ["Mg", "4c", 0, 0.6141, 0.25], ["N", "4c", 0, 0.907, 0.25]], "relaxed_in": "r²SCAN+rVV10", "starting_structure": "a calculated one from the Alexandria database"}, "values": {"sites": {"Ca1": {"Vzz_1e21_V_per_m2": -7.88, "asymmetry": 0.09, "isotope": "43Ca", "quadrupole_coupling_size_MHz": 7.77, "highest_NQR_line_MHz": 1.66}, "Ca2": {"Vzz_1e21_V_per_m2": -6.69, "asymmetry": 0.19, "isotope": "43Ca", "quadrupole_coupling_size_MHz": 6.6, "highest_NQR_line_MHz": 1.41}, "Ca3": {"Vzz_1e21_V_per_m2": -4.77, "asymmetry": 0.0, "isotope": "43Ca", "quadrupole_coupling_size_MHz": 4.71, "highest_NQR_line_MHz": 1.01}, "Mg": {"Vzz_1e21_V_per_m2": 0.49, "asymmetry": 0.33, "isotope": "25Mg", "quadrupole_coupling_size_MHz": 2.34, "highest_NQR_line_MHz": 0.687}, "N": {"Vzz_1e21_V_per_m2": 1.16, "asymmetry": 0.2, "Vzz_axis": "along a (towards a neighbouring Ca)", "isotope": "14N", "quadrupole_coupling_size_MHz": 0.572, "highest_NQR_line_MHz": 0.458}}}, "ground_state": {"method": "r²SCAN+rVV10", "program": "dft", "energy_above_hull_meV_per_atom": 37, "magnetic_order": "ferromagnetic", "kind_of_order_is_decided_in_this_method": false}, "notes_on_the_results": {"notes": ["At Ca1, Ca2, Ca3 and Mg, a coarser mesh of k-points may change the gradient by up to a quarter, or by 0.04 × 10²¹ V/m² where it is small.", "The remaining notes are on the crystal's structure and ground state.", "The magnetic order is undecided, since no order with opposed spins was tried."]}, "run_times": {"this_property": ["r²SCAN+rVV10 single point with electric field gradients (12 atoms, 560 k-points, spin-polarised): 59 s on 16 vCPUs (Intel Xeon).", "r²SCAN+rVV10 single point with electric field gradients on a coarser k-mesh as a check (12 atoms, 320 k-points, spin-polarised): 2.1 min on 4 vCPUs (Intel Xeon).", "Together these used 24 vCPU-minutes."]}}